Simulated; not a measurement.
{"formula": "La6GaGe2", "space_group": "Immm", "property": "magnetic ordering temperature, exchange couplings and magnons", "method": {"name": "r²SCAN linear response, with a classical Monte Carlo", "program": "The DFT code and UppASD 6.0.2"}, "notes": ["The spins are turned slightly, with all the electrons free to relax, and the energy is mapped on E = −Σ J e·e over pairs of unit vectors, so a positive J favours parallel spins.", "The response is on a k-mesh of 192 points, with 192 empty bands and a smearing of 0.1 eV.", "The Curie–Weiss temperature is much rougher than an ordering temperature, and can have the wrong sign where couplings compete.", "A coupling's neighbours are the number of such pairs that an atom of its first site has, on average.", "An element's sites are numbered as they come in the structure."], "caution": "Some of these results are doubtful; see the notes after them.", "structure": {"cell": {"a": 9.998, "b": 10.527, "c": 10.548}, "sites": [["La", "8l", 0, 0.1962, 0.256], ["La", "8m", 0.2891, 0, 0.33], ["La", "8n", 0.2651, 0.1743, 0], ["Ga", "2a", 0, 0, 0], ["Ga", "2c", 0.5, 0.5, 0], ["Ge", "4g", 0, 0.3587, 0], ["Ge", "4j", 0.5, 0, 0.1179]], "relaxed_in": "r²SCAN", "starting_structure": "a calculated one from the Alexandria database"}, "values": {"curie_temperature_K": 14, "mean_field_temperature_K": 20, "curie_weiss_temperature_K": 15, "model_keeps_the_order": true, "magnon_bandwidth_meV": 282, "mean_spins_within_spheres_μB": {"La1": 0.07, "La3": 0.06, "Ga2": 0.04}, "chief_couplings": [{"pair": "La1–Ga2", "distance_Å": 3.3, "neighbours": 1, "spins": "opposed", "J_meV": -0.51}, {"pair": "La3–La3", "distance_Å": 3.67, "neighbours": 1, "spins": "parallel", "J_meV": 0.65}, {"pair": "La3–La3", "distance_Å": 4.7, "neighbours": 1, "spins": "parallel", "J_meV": 0.86}, {"pair": "La3–La3", "distance_Å": 5.96, "neighbours": 1, "spins": "parallel", "J_meV": 0.39}, {"pair": "La1–La3", "distance_Å": 3.74, "neighbours": 2, "spins": "parallel", "J_meV": 0.84}, {"pair": "La1–La3", "distance_Å": 3.79, "neighbours": 2, "spins": "parallel", "J_meV": 0.49}, {"pair": "La1–La1", "distance_Å": 4.13, "neighbours": 1, "spins": "parallel", "J_meV": 0.65}, {"pair": "La3–Ga2", "distance_Å": 4.16, "neighbours": 1, "spins": "opposed", "J_meV": -0.32}]}, "ground_state": {"method": "r²SCAN", "program": "dft", "energy_above_hull_meV_per_atom": 65, "magnetic_order": "ferromagnetic", "kind_of_order_is_decided_in_this_method": false}, "notes_on_the_results": {"notes": ["No d or f shell in it has a moment of over 0.25 μB, so the model takes the atoms with the largest moments for its spins. Such moments needn't act as rigid spins, so its temperatures may be far off.", "In this calculation it is a metal.", "All of one atom's couplings add up to: La1 +4.60, La3 +5.82, Ga2 +3.43 meV. In such a sum each counts as positive where it favours this order. The model fades them out between 7 and 14 Å, and each sum is of the faded ones, though the chief couplings are given whole. In the model, parallel spins lie 0.76 meV per spin above this order, with the structure held.", "In the model this order is stable against every small turn, so no spiral, canting or other order lies lower.", "Moments this small change their size as they turn, which the model leaves out, so the temperatures may be wrong by a factor of two or more. In a ferrimagnet the Curie–Weiss temperature describes only the susceptibility far above the transition, and says little about the transition itself.", "The magnons are from linear spin-wave theory without anisotropy, and the stiffness D of ħω = Dq² is 199 meV Å², the geometric mean of three principal values that run from 82 to 530. That is an exchange stiffness A of 0.16 pJ/m. The stiffness is for the crystal's own net moment, which is 2.35 times the sum of the model's spins. With the two so far apart, neither stiffness is given as a value. The higher magnons would be broadened by the electrons' spin flips. The model holds these small moments at a fixed size, so its magnons may be far off.", "The remaining notes are on the crystal's structure and ground state.", "The magnetic order is undecided, since the lowest states are too close to rank with confidence. DFT often gives a metal weak moments that the real one lacks, so this one's may not be real."]}, "run_times": {"this_property": ["r²SCAN single point (18 atoms, 3×3×3 k-mesh, spin-polarised, light settings): 65 s on 4 vCPUs (Intel Xeon).", "r²SCAN single point with exchange couplings (18 atoms, 192 k-points, spin-polarised): 3.2 h on 16 vCPUs (Intel Xeon).", "UppASD, classical Heisenberg Monte Carlo temperature scan with the model's ground state and spin waves (9 spins and 819 couplings per cell, supercells of some thousands of spins): 37 s on 16 vCPUs (AMD EPYC).", "Together these used 52 vCPU-hours."]}}